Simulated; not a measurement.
{"formula": "PuNi3", "space_group": "R-3m", "property": "a calculation that gave no result", "of": {"calculation": "a sum over the Fermi surface"}, "method": {"name": "a sum over the Fermi surface, for the crystal as relaxed in r²SCAN", "program": "dft"}, "notes": ["The remaining notes are on the crystal's structure and ground state.", "A partly filled 5f shell has several states in r²SCAN, and a calculation can end in one that is up to 0.1 eV per atom above the lowest, with another gap and another ranking of the magnetic orders. In our tests, r²SCAN's volumes for metals with moments on plutonium ran from 6% too small to 10% too large.", "The ground state's moments on plutonium are the spins alone, without the orbital moments that spin–orbit coupling brings. The real moments on plutonium, and their order, may be quite different, and in many such metals they vanish.", "DFT can miss strong correlation in the 5f bands of plutonium, so the real states at the Fermi level may be quite different.", "r²SCAN can give a metal moments that are too large, or that the real one lacks, and can choose the wrong order."], "caution": "The crystal's structure or ground state is in some doubt; see the notes after the results.", "structure": {"cell": {"a": 4.905, "c": 24.246}, "sites": [["Pu", "3a", 0, 0, 0], ["Pu", "6c", 0, 0, 0.1407], ["Ni", "3b", 0, 0, 0.5], ["Ni", "6c", 0, 0, 0.3329], ["Ni", "18h", 0.1664, 0.8336, 0.2516]], "relaxed_in": "r²SCAN", "starting_structure": "a measured one from the Crystallography Open Database"}, "ground_state": {"method": "r²SCAN", "program": "dft", "energy_above_hull_meV_per_atom": 8, "magnetic_order": "ferrimagnetic", "kind_of_order_is_decided_in_this_method": false}, "notes_on_the_results": {"notes": ["It was stopped before it finished.", "The remaining notes are on the crystal's structure and ground state.", "The magnetic order is undecided, since the lowest states are too close to rank with confidence.", "In its magnetic order, a distortion strains the crystal by up to 0.5% and shifts atoms by up to 0.04 Å, which is averaged out in the structure that is given."]}, "run_times": {"this_calculation": ["r²SCAN single point with band energies, with its SCF unconverged, 76 runs (24 atoms, 250 k-points, spin-polarised): from 7.1 min (bands at 160 k-points) to 25 min (bands at 164 k-points) on 16 vCPUs (AMD EPYC), summing to 21 h.", "r²SCAN single point with band energies, 38 runs (24 atoms, 250 k-points, spin-polarised): from 31 min (bands at 177 k-points) to 95 min (bands at 160 k-points) on 32 vCPUs, summing to 37 h.", "BoltzTraP2, band interpolation and Boltzmann transport, 4 runs (24 atoms): from 8 s (40 bands, 176 irreducible k-points) to 20 s (41 bands, 1,245 irreducible k-points) on 4 vCPUs, summing to 46 s.", "Together these used 1522 vCPU-hours."]}}